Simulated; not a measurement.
{"formula": "Bi4V2O11", "space_group": "C2", "property": "refractive index and optical absorption", "method": {"name": "r²SCAN by independent particles, moved to HSE06's gap, without excitons, local fields, phonons or spin–orbit coupling", "program": "dft", "known_error": "In our tests on 54 crystals with direct gaps over 1.2 eV, it missed the refractive index measured below the gap by 3% on average, while Abbe numbers were about a quarter too high, and absorption near the edge was often only half the measured."}, "notes": ["If p, d or f levels of Bi form a band edge, spin–orbit coupling mixes them, which can brighten a weak or forbidden transition, though not one that parity forbids, and can shrink the spread between polarisations.", "The onsets share the error of HSE06's gap. In our tests on 25 oxides of early transition metals to which it gave 2 to 4 eV, HSE06 missed the measured gap, mostly an edge of absorption, by 0.4 eV on average, and was usually too wide.", "The remaining notes are on the crystal's structure and ground state.", "The gap in r²SCAN is typically 20 to 30% too narrow, by our tests."], "caution": "The crystal's structure or ground state is in some doubt; see the notes after the results.", "values": {"refractive_index_at_long_wavelengths": 2.41, "electronic_permittivity": 5.8, "refractive_index_at_589_nm": 2.53, "refractive_index_at_589_nm_by_polarisation": {"along b": 2.46, "at 26° from a": 2.55, "at 26° from c": 2.58}, "birefringence_at_long_wavelengths": 0.092, "birefringence_at_589_nm": 0.12, "abbe_number": null, "onset_of_direct_absorption_at_1_per_μm_eV": 3.01, "onset_above_band_gap_eV": 0.31, "onset_of_direct_absorption_at_10_per_μm_eV": 3.73, "direct_absorption_at_589_nm_per_μm": 0, "efficiency_of_an_ideal_solar_cell_0.5_μm_thick_by_direct_absorption_percent": 4.9}, "measured": ["Measured on Bi2VO5.5 (alloy): refractive index 2.42 (visible range, exact wavelength not stated; sol-gel film annealed at 650 C, spectroscopic ellipsometry).", "Measured on Bi2VO5.5 (alloy): refractive index 2.4 (film, at 532 nm)."], "structure": {"cell": {"a": 15.273, "b": 5.555, "c": 11.066, "beta": 90.24}, "sites": [["Bi", "4c", 0.1644, 0, 0.2597], ["Bi", "4c", 0.163, 0.5507, 0.5011], ["Bi", "4c", 0.1675, 0.5872, 0.9893], ["Bi", "4c", 0.1767, 0.0032, 0.7467], ["V", "2a", 0, 0.0439, 0], ["V", "2b", 0, 0.0742, 0.5], ["V", "4c", 0.0067, 0.514, 0.2226], ["O", "4c", 0.0087, 0.2366, 0.3708], ["O", "4c", 0.0221, 0.2429, 0.1213], ["O", "4c", 0.0268, 0.7195, 0.1131], ["O", "4c", 0.0863, 0.6207, 0.3171], ["O", "4c", 0.0969, 0.9175, 0.5192], ["O", "4c", 0.0985, 0.5746, 0.7418], ["O", "4c", 0.1083, 0.9646, 0.9603], ["O", "4c", 0.2412, 0.2724, 0.1312], ["O", "4c", 0.2438, 0.263, 0.3742], ["O", "4c", 0.2402, 0.7685, 0.1317], ["O", "4c", 0.2466, 0.7624, 0.3769]], "relaxed_in": "r²SCAN", "starting_structure": "a calculated one from the Alexandria database"}, "ground_state": {"method": "r²SCAN", "program": "dft", "energy_above_hull_meV_per_atom": 33, "magnetic_order": "none"}, "notes_on_the_results": {"notes": ["Every transition is moved up by 0.89 eV, which makes the least direct gap 2.74 eV, as in HSE06. The band gap in HSE06 is 2.70 eV, and without phonons nothing is absorbed between the two.", "The transition across r²SCAN's least direct gap, at Γ, is weak: its Kane energy 2|p|²/m is 0.04 eV, as a mean over polarisations. The first transition at that point whose mean Kane energy is 1 eV or more lies 1.55 eV higher.", "Some polarisation reaches 1 per μm at 2.81 eV, and at 3.34 eV all of them do, a spread of 0.53 eV. The first polarisation lies at 41° from a and the last at 8° from a, 50° apart. In between, the strongest absorption falls back to 1.9 per μm, at 3.25 eV.", "Up to 10 eV, the mean ε₂, smoothed by 0.1 eV, has a peak of 8.0 at 7.6 eV.", "The mean index rises by 0.1090 from 656 to 486 nm, for an Abbe number of 14.1, which doesn't count, since the crystal absorbs at or near those wavelengths.", "Sunlight (AM1.5G) offers 4.0 mA/cm² above the band gap of 2.70 eV, of which a film 500 nm thick on a mirror, with no reflection at its front, absorbs 2.2. With only the radiative loss of a perfect absorber with that gap, a film's efficiency would be 4.9%.", "The remaining notes are on the crystal's structure and ground state.", "Such an estimate is often off by about 10 meV per atom. The estimate rests on a structure that a learned potential relaxed, and DFT didn't.", "Another structure of this formula, one from the Materials Project in space group P2_1/c, lies 27 meV per atom below the crystal."]}, "run_times": {"this_property": ["HSE06 single point with band energies (34 atoms, 24 k-points, bands at 4 k-points): 52 s on 16 vCPUs (AMD EPYC).", "r²SCAN single point with independent-particle optics (34 atoms, 50 k-points, 273 bands, k·p interpolation between the k-points): 94 s on 16 vCPUs (Intel Xeon).", "r²SCAN single point with independent-particle optics (34 atoms, 50 k-points, 1 k-point for the optics, 68 empty bands): 54 s on 16 vCPUs (Intel Xeon).", "Together these used 53 vCPU-minutes."]}}